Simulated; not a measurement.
{"material": "amorphous SiO₂/largely crystalline HfO₂ with an oxide layer of 75% Ba and 25% Ca", "family": "dipole layers between amorphous silica and largely crystalline hafnia", "design": {"dopant": "Ca", "codopant": "Ba", "share": 75}, "added_cations_1e14_per_cm2": {"Ba": 5.44, "Ca": 1.81}, "method": "Learned potentials made this structure. NEP89 quenched the two films, and PET-MAD relaxed them, and then, with every mass set to 25 u, melted the middle of the stack at 5000 K, held it at 3200 K for 4.5 ps, cooled it to 1400 K in 9 ps and then to 100 K, and relaxed it. r²SCAN at 500 eV (PAW, Γ point, dipole correction) then relaxed it for up to 12 steps, towards 0.12 eV/Å. Atoms tagged 0 stayed where the potentials put them, and those tagged 2 moved as one body. The undoped stacks' and crystalline oxides' values were calculated beforehand in the DFT code, with the same PAW files. A threshold shift is the vacuum step of a blank, which is the same stack with a layer of HfO₂, less this stack's.", "check_against_measurements": "This method missed its check: for six elements, differences between mean shifts were 0.32 V off, where 0.25 was allowed and predicting no change gives 0.44. That supports a large change's direction, and not its size. The other quantities are unchecked. No measured shift was compared for Ba. No measured shift was compared for Ca.", "limits": "There is no silicon channel, gate metal or fixed charge, and the layer was put at the interface by hand. The potentials have no explicit long-range electrostatics. PET-MAD's energies favour large dipoles more than r²SCAN's do, so it probably exaggerates differences between layers. The slab's free faces can set its gap. The melt's height is fixed by an assumed volume for each oxide, which the added thickness mostly repeats.", "note": "This is one small glass. Its step scatters from glass to glass by 0.6 to 1.2 V, depending on the layer, so only the mean of many is a prediction. A state's shares are as the DFT code divides it among the atoms, and another division would give other shares.", "zero_of_the_shifts": "The blank only adds HfO₂ to HfO₂, which should shift nothing, yet its vacuum step lies 0.26 ± 0.05 V from that of the stack with no layer, for an unknown cause. So the zero of these shifts is unsure by about that much, and those from the blank were mostly more negative than the measured ones.", "threshold_shift_of_all_cells_V": {"mean": -1.33, "standard_error": 0.085, "cells": 128, "mean_from_the_stack_with_no_layer": -1.065}, "r2SCAN": {"vacuum_step_hafnia_less_silica_eV": -0.638, "slab_gap_eV": 4.184, "highest_filled_state_shares": {"Si": 0.04, "O": 0.95, "Hf": 0.0, "Ba": 0.01, "Ca": 0.0}, "lowest_empty_state_shares": {"Si": 0.13, "O": 0.63, "Hf": 0.12, "Ba": 0.1, "Ca": 0.02}, "threshold_shift_V": -0.888, "largest_force_left_eV_per_angstrom": 0.116, "dopants": {"Ba": {"effective_coordination_number": 4.4, "oxygen_bond_angstrom": 2.648, "share_of_its_oxygens_on_Si": 0.62, "share_of_its_oxygens_on_Hf": 0.38}, "Ca": {"effective_coordination_number": 5.14, "oxygen_bond_angstrom": 2.328, "share_of_its_oxygens_on_Si": 0.22, "share_of_its_oxygens_on_Hf": 0.78}}, "Si_O_Si_bridges": 44, "oxygens_on_one_Si": 8, "O_O_bonds": 0}, "structure_from_the_learned_potentials": {"cell_angstrom": [10.5, 10.5, 30.0], "elements": "Si Si O O Si O Si O Si Si O O O O O O Si O O Si O O Si O O O O O Si O O O O Si O O Si Si O O Si O Si Si O O Si Si O O O O O O Si O O O O O O O Si O O Si O Si Si O O Si O O O Hf Hf O Hf Hf O Hf Hf O O O O O O Hf O O O O O O O O O Hf Hf O O O Hf Hf O O O Hf O O O O Hf O Hf O O Hf Hf O Hf Hf Hf Hf O O O O O Hf O Hf O O O O O Hf O O O Hf O O O O Ba Ca O O Ca Ba O Ba O Ba Ba Ba", "tags": "1010111100011110001000011011000000011001111000111010100111000110000100011122122211121221221112212221211211121222212111221211212111222211212111221111111111111111", "positions_angstrom": [[1.45, 5.989, 13.964], [3.743, 7.962, 6.526], [0.379, 5.94, 15.15], [6.683, 7.696, 8.421], [9.665, 6.094, 12.108], [1.248, 7.879, 9.835], [5.805, 9.913, 12.514], [2.655, 5.574, 9.547], [7.82, 4.75, 7.579], [2.595, 2.684, 7.855], [5.491, 1.182, 6.692], [3.819, 2.607, 13.648], [6.06, 3.76, 12.641], [5.708, 0.902, 13.204], [5.656, 10.015, 10.912], [7.615, 5.301, 9.097], [2.109, 6.927, 8.835], [10.08, 1.79, 8.692], [6.249, 6.23, 10.943], [6.416, 6.373, 9.305], [4.412, 10.348, 8.654], [3.906, 3.559, 8.174], [4.159, 0.345, 7.118], [7.275, 9.314, 12.756], [8.665, 7.153, 12.864], [9.396, 4.462, 7.416], [6.058, 2.813, 15.053], [4.154, 1.608, 10.703], [6.806, 7.455, 6.809], [1.114, 6.364, 7.703], [6.284, 1.548, 9.189], [2.072, 2.208, 9.292], [2.573, 7.153, 5.674], [4.028, 4.717, 9.295], [5.128, 5.672, 8.642], [1.98, 2.778, 11.794], [10.107, 7.961, 9.931], [6.64, 1.864, 7.623], [7.368, 5.939, 6.554], [2.68, 7.144, 13.982], [2.23, 2.909, 13.432], [0.703, 6.445, 12.572], [8.804, 8.787, 12.601], [9.496, 8.738, 6.881], [3.752, 9.564, 6.226], [1.523, 3.654, 7.182], [5.426, 2.508, 13.627], [2.518, 1.598, 10.747], [4.457, 4.339, 10.798], [0.493, 5.216, 5.486], [9.284, 4.586, 12.346], [6.892, 3.44, 7.346], [2.102, 4.495, 13.833], [9.544, 8.254, 8.442], [1.056, 6.641, 6.111], [9.675, 6.475, 10.49], [9.52, 8.951, 11.103], [1.939, 0.197, 11.107], [3.296, 7.754, 8.09], [2.926, 1.389, 6.965], [8.011, 1.134, 7.226], [9.704, 9.405, 13.747], [5.442, 5.083, 11.852], [10.473, 7.84, 5.929], [5.292, 7.533, 6.193], [9.605, 1.288, 7.198], [10.063, 10.273, 6.816], [5.135, 0.634, 9.872], [0.107, 3.94, 6.478], [7.954, 8.522, 6.339], [10.096, 2.412, 6.089], [4.331, 7.345, 13.861], [3.043, 0.399, 19.697], [8.704, 9.429, 20.5], [2.188, 4.154, 22.697], [8.908, 0.652, 24.079], [8.2, 2.714, 18.323], [4.906, 7.658, 22.504], [3.661, 0.655, 24.088], [6.322, 2.404, 22.978], [6.125, 7.514, 18.752], [1.852, 9.461, 18.825], [2.074, 2.262, 19.168], [10.159, 4.157, 22.493], [0.871, 2.348, 20.878], [10.158, 0.655, 22.497], [4.957, 2.408, 24.455], [6.535, 4.058, 18.708], [4.907, 0.658, 22.501], [1.075, 5.905, 22.979], [3.955, 2.756, 19.695], [7.562, 5.767, 16.719], [1.3, 4.244, 19.162], [10.156, 7.656, 22.494], [2.187, 7.656, 22.699], [6.162, 2.319, 20.899], [10.205, 2.407, 24.453], [7.765, 9.406, 24.503], [7.765, 5.9, 24.508], [7.314, 9.456, 18.781], [6.322, 9.405, 22.981], [0.769, 7.683, 18.771], [9.294, 2.591, 16.677], [2.515, 2.405, 24.514], [9.911, 7.756, 20.341], [9.811, 0.669, 20.362], [2.566, 5.713, 17.316], [2.516, 9.405, 24.513], [0.76, 9.442, 20.789], [3.66, 7.655, 24.09], [7.437, 0.654, 22.687], [4.907, 4.162, 22.503], [2.187, 0.655, 22.7], [3.932, 5.62, 19.998], [1.074, 2.404, 22.982], [2.113, 9.808, 16.92], [7.661, 5.996, 18.691], [6.262, 5.895, 20.854], [10.206, 9.401, 24.453], [8.911, 7.651, 24.08], [10.154, 4.331, 20.371], [7.764, 2.402, 24.502], [4.909, 0.784, 20.287], [4.974, 7.493, 20.351], [1.074, 9.404, 22.982], [2.203, 6.192, 19.138], [7.437, 4.155, 22.688], [5.832, 9.394, 20.77], [8.975, 2.632, 20.208], [3.289, 8.068, 19.415], [7.434, 7.652, 22.695], [3.66, 4.154, 24.09], [10.206, 5.902, 24.45], [8.91, 4.152, 24.078], [0.912, 6.052, 20.879], [0.589, 0.696, 18.772], [4.957, 5.905, 24.465], [8.388, 0.733, 18.766], [2.514, 5.905, 24.51], [5.296, 4.1, 20.36], [8.688, 7.759, 18.583], [9.242, 4.509, 18.478], [4.959, 9.407, 24.459], [6.32, 5.902, 22.986], [4.786, 6.038, 12.982], [5.003, 7.375, 15.282], [7.275, 9.417, 16.848], [1.336, 1.877, 14.252], [8.346, 4.056, 14.727], [0.654, 1.088, 16.37], [4.649, 8.863, 13.137], [5.7, 0.302, 18.577], [0.747, 4.382, 16.9], [4.893, 9.912, 16.287], [2.015, 2.54, 17.238], [8.95, 7.847, 15.912], [8.889, 5.97, 20.468], [10.353, 3.662, 10.072], [4.845, 5.023, 16.463], [1.632, 9.715, 13.226]]}, "structure_after_r2SCAN": {"cell_angstrom": [10.5, 10.5, 30.0], "elements": "Si Si O O Si O Si O Si Si O O O O O O Si O O Si O O Si O O O O O Si O O O O Si O O Si Si O O Si O Si Si O O Si Si O O O O O O Si O O O O O O O Si O O Si O Si Si O O Si O O O Hf Hf O Hf Hf O Hf Hf O O O O O O Hf O O O O O O O O O Hf Hf O O O Hf Hf O O O Hf O O O O Hf O Hf O O Hf Hf O Hf Hf Hf Hf O O O O O Hf O Hf O O O O O Hf O O O Hf O O O O Ba Ca O O Ca Ba O Ba O Ba Ba Ba", "tags": "1010111100011110001000011011000000011001111000111010100111000110000100011122122211121221221112212221211211121222212111221211212111222211212111221111111111111111", "positions_angstrom": [[1.748, 6.127, 13.852], [3.743, 7.962, 6.526], [0.718, 6.076, 15.066], [6.683, 7.696, 8.421], [9.892, 6.204, 12.121], [1.295, 7.935, 9.794], [6.035, 9.991, 12.478], [2.644, 5.563, 9.533], [7.82, 4.75, 7.579], [2.595, 2.684, 7.855], [5.491, 1.182, 6.692], [4.05, 2.681, 13.523], [6.258, 3.807, 12.506], [5.932, 0.989, 13.14], [5.788, 10.038, 10.885], [7.615, 5.301, 9.097], [2.109, 6.927, 8.835], [10.08, 1.79, 8.692], [6.285, 6.308, 10.928], [6.416, 6.373, 9.305], [4.412, 10.348, 8.654], [3.906, 3.559, 8.174], [4.159, 0.345, 7.118], [7.517, 9.445, 12.742], [8.926, 7.278, 12.895], [9.396, 4.462, 7.416], [6.312, 2.932, 14.957], [4.176, 1.583, 10.692], [6.806, 7.455, 6.809], [1.114, 6.364, 7.703], [6.284, 1.548, 9.189], [2.072, 2.208, 9.292], [2.573, 7.153, 5.674], [4.028, 4.717, 9.295], [5.128, 5.672, 8.642], [2.105, 2.886, 11.745], [10.162, 8.006, 9.912], [6.64, 1.864, 7.623], [7.368, 5.939, 6.554], [2.95, 7.288, 13.908], [2.474, 3.055, 13.353], [0.952, 6.571, 12.488], [9.042, 8.909, 12.583], [9.496, 8.738, 6.881], [3.752, 9.564, 6.226], [1.523, 3.654, 7.182], [5.659, 2.602, 13.547], [2.544, 1.632, 10.753], [4.487, 4.426, 10.819], [0.493, 5.216, 5.486], [9.533, 4.697, 12.41], [6.892, 3.44, 7.346], [2.411, 4.65, 13.696], [9.544, 8.254, 8.442], [1.056, 6.641, 6.111], [9.774, 6.517, 10.496], [9.595, 9.035, 11.031], [1.924, 0.271, 11.186], [3.296, 7.754, 8.09], [2.926, 1.389, 6.965], [8.011, 1.134, 7.226], [10.014, 9.546, 13.654], [5.541, 5.136, 11.845], [10.473, 7.84, 5.929], [5.292, 7.533, 6.193], [9.605, 1.288, 7.198], [10.063, 10.273, 6.816], [5.16, 0.616, 9.87], [0.107, 3.94, 6.478], [7.954, 8.522, 6.339], [10.096, 2.412, 6.089], [4.604, 7.451, 13.87], [3.737, 0.706, 19.489], [9.389, 9.731, 20.422], [2.903, 4.483, 22.568], [9.623, 0.982, 23.95], [8.784, 3.008, 18.333], [5.622, 7.988, 22.374], [4.376, 0.984, 23.959], [7.037, 2.734, 22.849], [6.765, 7.868, 18.639], [2.5, 9.771, 18.678], [2.735, 2.567, 19.028], [10.874, 4.487, 22.364], [1.588, 2.665, 20.755], [10.873, 0.985, 22.367], [5.672, 2.738, 24.326], [7.148, 4.351, 18.614], [5.622, 0.988, 22.372], [1.79, 6.234, 22.849], [4.61, 3.073, 19.577], [8.1, 6.067, 16.683], [1.952, 4.555, 19.037], [10.871, 7.986, 22.364], [2.902, 7.986, 22.569], [6.844, 2.65, 20.76], [10.92, 2.737, 24.324], [8.48, 9.735, 24.373], [8.48, 6.23, 24.378], [7.977, 9.78, 18.7], [7.037, 9.734, 22.851], [1.405, 8.004, 18.633], [9.794, 2.88, 16.643], [3.23, 2.735, 24.385], [10.587, 8.064, 20.236], [10.501, 0.966, 20.271], [3.084, 6.02, 17.139], [3.231, 9.735, 24.384], [1.462, 9.76, 20.657], [4.375, 7.985, 23.961], [8.152, 0.984, 22.558], [5.622, 4.492, 22.374], [2.902, 0.985, 22.571], [4.619, 5.943, 19.742], [1.789, 2.734, 22.853], [2.649, 10.087, 16.748], [8.27, 6.309, 18.658], [6.928, 6.223, 20.695], [10.921, 9.731, 24.324], [9.626, 7.981, 23.95], [10.833, 4.646, 20.264], [8.479, 2.732, 24.372], [5.575, 1.118, 20.157], [5.613, 7.825, 20.21], [1.788, 9.734, 22.852], [2.836, 6.514, 18.97], [8.152, 4.485, 22.559], [6.504, 9.724, 20.622], [9.667, 2.929, 20.16], [3.947, 8.384, 19.232], [8.149, 7.982, 22.566], [4.375, 4.484, 23.96], [10.921, 6.232, 24.321], [9.625, 4.482, 23.948], [1.616, 6.378, 20.744], [1.254, 1.008, 18.67], [5.672, 6.235, 24.336], [9.08, 1.024, 18.696], [3.229, 6.235, 24.38], [5.925, 4.42, 20.254], [9.321, 8.048, 18.516], [9.843, 4.806, 18.42], [5.674, 9.737, 24.33], [7.035, 6.232, 22.857], [5.039, 6.074, 13.072], [5.289, 7.539, 15.28], [7.916, 9.706, 16.766], [1.586, 2.07, 14.229], [8.649, 4.219, 14.768], [1.123, 1.386, 16.365], [4.905, 8.945, 13.115], [6.406, 0.69, 18.46], [1.254, 4.652, 16.817], [5.509, 10.127, 16.215], [2.594, 2.842, 17.104], [9.571, 8.065, 15.891], [9.571, 6.283, 20.398], [10.333, 3.646, 10.124], [5.352, 5.211, 16.475], [1.979, 9.922, 13.415]]}, "run_times": ["melt and quench of 2 cells with the learned potential PET-MAD, 64 runs (160 atoms): 2,040 to 4,809 s each on 4 vCPUs (AMD EPYC, Intel Xeon).", "r²SCAN relaxation, 128 runs (160 atoms): 93 to 1,182 s each on 16 vCPUs (AMD EPYC, Intel Xeon).", "HSE06 single point, 4 runs (160 atoms): 399 to 710 s each on 16 vCPUs (AMD EPYC, Intel Xeon)."]}